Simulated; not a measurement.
{"property": "migration barrier, by several methods", "host": "In2O3", "host_structure": "bixbyite", "defect": "interstitial B", "charge": 3, "unpaired_electrons": 0, "definition": "The highest point of the lowest path that was found on which the guest can travel without end in at least one direction, counted from the defect's lowest form (a form is a relaxed local minimum), at a fixed charge and spin. As for diffusion in equilibrium, the path needn't pass through that form, though a guest that starts there has to get out of it first. The guest may take a host atom's site while that atom stays beside it (within 3.3 Å for the lowest form, unless the path has a lower one, and about 4.7 Å on the way, or 0.3 Å more in the larger cell). It leaves out the energy to form the defect, and any trapping at others. That path is r²SCAN's, for travel in all three dimensions. A rough first look in r²SCAN tried the charges +3, +1 and −1, and set aside +1 and −1, for which it had no lowest form that held its carriers. This one was taken as the only one left. It needn't be the stable one at a given Fermi level.", "in_every_method": "The structures are r²SCAN's, in fixed supercells on the host's r²SCAN lattice, and the other methods' values are at those. A method shares the doubts of those that it builds on. There is no zero-point, thermal or spin–orbit term, and the two functionals have no added dispersion term. The values are for supercells with no spin polarisation, and a state with opposite moments on two parts of the defect can be lower. A charged cell has a uniform background, and no correction, which would nearly cancel in a barrier.", "check_against_measurements": "The only measured barriers of interstitials in oxides were of H, Li and He in TiO₂, SnO₂ and In₂O₃. The methods agreed far better with each other than with those. The search can miss a lower form or path, which no later method would mend, and a measured barrier can include trapping or be along a harder direction.", "methods": [{"method": "r²SCAN", "program": "dft", "how": "Plane-wave PAW DFT, on the host's r²SCAN lattice, with the supercell fixed and all atoms free. Forms were relaxed from many starts and joined by climbing-image elastic bands, in r²SCAN at 420 eV, in 80 sites with one mean-value k-point. The search then went on from its low forms and hops in 320 sites with one mean-value k-point. In all it took 140 relaxations and 102 bands in r²SCAN. r²SCAN's barrier is from single points on the deciding structures, at 520 eV with 2×2×2 k-points. Those runs were made earlier, and aren't among the times below.", "known_error": "It missed 5 measured barriers in oxides by 0.42 eV on average (at worst 1.16 too low).", "barrier_eV": 1.78}, {"method": "HSE06", "program": "dft", "how": "r²SCAN's value, plus the change from r²SCAN to HSE06 in self-consistent single points, in 80 sites at 520 eV with one mean-value k-point.", "known_error": "It missed 5 measured barriers in oxides by 0.44 eV on average (at worst 1.17 too low).", "barrier_eV": 1.92}, {"method": "RPA+ on r²SCAN's orbitals", "program": "dft", "how": "r²SCAN's value, plus the change from r²SCAN to exact exchange with random-phase correlation and a local short-range correction, evaluated once on r²SCAN's orbitals. That is for the whole cell of 80 sites at 500 eV, without the cores' correlation, at the one k-point (½, ½, 0).", "known_error": "It missed 5 measured barriers in oxides by 0.47 eV on average (at worst 1.16 too low). Another k-point moved its change by up to 0.24 eV in a test with a small gap, and by 0.03 or less in four others.", "barrier_eV": 1.85, "each_run_with_its_scf": ["20.8 minutes on 32 vCPUs, with 21 GiB", "18.6 minutes on 32 vCPUs, with 21 GiB"]}, {"method": "RPA+ on HSE06's orbitals", "program": "dft", "how": "HSE06's value, plus the change from HSE06 to exact exchange with random-phase correlation and a local short-range correction, evaluated once on HSE06's orbitals. That is for the whole cell of 80 sites at 500 eV, without the cores' correlation, at the one k-point (½, ½, 0).", "known_error": "It missed 5 measured barriers in oxides by 0.47 eV on average (at worst 1.16 too low). Other k-points moved its change by up to 0.05 eV in five hops in Si and Ge.", "barrier_eV": 1.88, "each_run_with_its_scf": ["27.1 minutes on 32 vCPUs, with 26 GiB", "25.6 minutes on 32 vCPUs, with 26 GiB"]}, {"method": "CCSD(T) embedded in RPA+", "program": "dft", "how": "The value in RPA+ on HSE06's orbitals, plus the change when coupled cluster with singles, doubles and perturbative triples replaces it for a region around the defect, in the same cell and at the same k-point. It keeps about 8 to 11 virtual natural orbitals for each occupied one, with an MP2 correction for more. The rest of the crystal stays in RPA+.", "known_error": "It missed 5 measured barriers in oxides by 0.46 eV on average (at worst 1.13 too low). A larger region or more virtual orbitals moved it by up to 0.03 eV in five simple closed-shell hops.", "why_null": "It wasn't run, since a region of whole shells, with all the nearest neighbours of the atoms that change, would have over about 48 occupied orbitals, the limit that was set for these machines' memory.", "barrier_eV": null}], "structures": {"about": "r²SCAN's places in the smaller cell, in Å, of the atoms near the change, at the minimum and then at the saddle, where like atoms are paired by nearness. The saddle needn't lie beside the minimum, so the arrows needn't show a single hop, and an atom's periodic image may be nearer to the guest than the place that is shown.", "unit_cell_ang": [[10.157, 0.0, 0.0], [0.0, 10.157, 0.0], [0.0, 0.0, 10.157]], "supercell_ang": [[0.0, 10.157, 0.0], [10.157, 0.0, 0.0], [0.0, 0.0, -10.157]], "atoms": ["B 0.00 0.00 0.00 → 0.32 -1.13 0.69", "O 0.82 0.91 0.82 → 1.01 -0.07 1.31", "O 0.92 -3.53 1.31 → 0.75 -2.85 1.21", "O -0.86 0.83 -0.93 → -1.43 1.23 -1.40", "O -0.86 -0.83 0.93 → -1.08 -1.16 1.09", "O 0.82 -0.91 -0.82 → 0.68 -1.19 -0.73", "In 2.64 0.00 0.00 → 2.64 -0.05 0.01", "In -0.52 -0.39 -2.68 → -0.54 -0.31 -2.57", "In 2.06 -2.54 2.85 → 2.05 -2.43 2.85", "In -0.52 0.39 2.68 → -0.54 0.33 2.75", "In -0.54 2.70 0.10 → -0.60 2.69 0.00", "In -2.71 0.00 0.00 → -2.62 0.02 -0.03", "In -0.54 -2.70 -0.10 → -0.84 -2.96 -0.36", "In 1.76 -5.08 0.00 → 1.80 -5.17 -0.10", "In -0.46 -4.73 2.57 → -0.48 -4.67 2.56", "In -3.18 2.70 -2.29 → -3.05 2.54 -2.22", "In 2.12 2.57 2.23 → 2.14 2.63 2.30", "O -1.90 1.58 1.41 → -1.74 1.56 1.38", "O -1.90 -1.58 -1.41 → -1.98 -1.58 -1.44", "O 0.53 -6.31 1.48 → 0.54 -6.20 1.39", "O 0.45 -1.20 3.67 → 0.43 -1.18 3.84", "O 0.87 -3.95 4.10 → 0.88 -3.93 4.02", "O -4.08 1.17 -1.03 → -4.22 1.09 -0.95", "O 0.53 -3.85 -1.48 → 0.54 -4.01 -1.48", "O -1.87 -3.92 1.00 → -1.89 -4.06 1.03", "O 3.27 -1.58 1.34 → 3.40 -1.61 1.35", "O -1.87 3.92 -1.00 → -1.85 4.04 -1.01", "O 3.64 1.22 1.45 → 3.58 1.24 1.47", "O 0.96 1.57 3.68 → 0.94 1.63 3.66", "O 0.45 1.20 -3.67 → 0.47 1.21 -3.69", "O 0.92 3.53 -1.31 → 0.92 3.41 -1.32"]}, "run_times": ["r²SCAN single point, in the DFT code, 2 runs (81 atoms): 10 to 12 s each on 16 vCPUs (AMD EPYC).", "HSE06 single point, in the DFT code, 2 runs (81 atoms): 44 to 50 s each on 16 vCPUs (AMD EPYC).", "RPA+ single point on r²SCAN's orbitals, in the DFT code, 2 runs (81 atoms): 1,117 to 1,249 s each on 32 vCPUs (AMD EPYC).", "RPA+ single point on HSE06's orbitals, in the DFT code, 2 runs (81 atoms): 1,535 to 1,630 s each on 32 vCPUs (AMD EPYC)."]}